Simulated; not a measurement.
{"formula": "Na2HgO2", "space_group": "I4/mmm", "property": "point defect", "of": {"defect": "F on O's site"}, "method": {"name": "HSE06 supercell at one k-point, with the atoms held where r²SCAN left them after a search in PBEsol, and corrected for its size", "program": "VASP 6.6.1, with our DFT code for the band gap and the permittivities, and pydefect 0.10.1 for the correction"}, "notes": ["Charges from +1 to −1 were calculated, in a supercell of 60 atoms whose images lie 9.8 Å apart. There, at one mean-value k-point, away from Γ, VASP relaxed eleven defect structures with PBEsol, and then, with r²SCAN, the best at each charge that the defect held. A relaxation stops, often at its first step in the second functional, once it is predicted to gain under 4 meV more in the first or 8 meV in the second, and that gain is counted. One that runs out of steps may have up to 50 meV left. The size correction (after Kumagai and Oba) uses a static permittivity of 5.8 to 7.3 by axis.", "Only the nearest neighbours are listed, so longer bonds may be left out.", "The remaining notes are on the crystal's structure and ground state.", "The gap in r²SCAN is typically 20 to 30% too narrow, by our tests."], "caution": "Some of these results are doubtful; see the notes after them.", "values": {"host_band_gap_eV": 2.96, "stable_charges": [1, 0, -1], "transition_levels": [{"charges": "+1/0", "above_valence_band_eV": 1.62, "below_conduction_band_eV": 1.33}, {"charges": "0/-1", "above_valence_band_eV": 2.42, "below_conduction_band_eV": 0.53}]}, "structure": {"cell": {"a": 3.388, "c": 13.296}, "sites": [["Na", "4e", 0, 0, 0.3229], ["Hg", "2a", 0, 0, 0], ["O", "4e", 0, 0, 0.1487]], "relaxed_in": "r²SCAN", "starting_structure": "a measured one from the Crystallography Open Database"}, "ground_state": {"method": "r²SCAN", "program": "our DFT code", "energy_above_hull_meV_per_atom": 0, "magnetic_order": "none"}, "notes_on_the_results": {"notes": ["VASP then ran HSE06 on three of the defect's structures and on the perfect cell, with the atoms held. Those are the states that were stable in r²SCAN or might become so, and the hybrid hasn't tested any other charge. The valence-band top is the perfect cell's highest level, moved by r²SCAN's step from its k-point to the true top, and the gap of 3.0 eV is HSE06's by our DFT code. These values leave out spin–orbit coupling, which narrows the ground state's gap by 0.09 eV.", "As the Fermi level rises through the gap, the defect's charge goes from +1 to 0, then −1. (+1/0) lies 1.62 eV above the valence-band top and 1.33 eV below the conduction-band bottom. (0/−1) lies 2.42 eV above the valence-band top and 0.53 eV below the conduction-band bottom.", "Counting from the valence-band top, the study from r²SCAN's energies, in the same gap, has (+1/0) at 1.50 eV; (0/−1) at 2.34 eV.", "At a charge of +1, it has 1 Hg at 2.08 Å and 5 Na at 2.35 to 2.58 Å, where O had 1 Hg at 1.98 Å and 5 Na at 2.32 to 2.43 Å. At a charge of 0, with one unpaired electron and 76% of the atoms' spin on one O and one Hg, it has 5 Na at 2.14 to 2.47 Å and 1 Hg at 2.50 Å, where O had 1 Hg at 1.98 Å and 5 Na at 2.32 to 2.43 Å, and lies 0.3 Å off the site. At a charge of −1, it has 5 Na at 2.10 to 2.48 Å, where O had 1 Hg at 1.98 Å and 5 Na at 2.32 to 2.43 Å (of which 1 Hg is now 2.75 Å away), and lies 0.4 Å off the site, and one Hg atom has moved 0.8 Å off its site.", "HSE06 often makes so wide a gap too narrow, by a few tenths of an eV or, in the widest, by over 2 eV, so levels may lie further from one edge or both than is given, and one just inside the true gap may be missed.", "The remaining notes are on the crystal's structure and ground state.", "Learned potentials relaxed some other structures of this formula and put them higher, and DFT didn't calculate them, so one may still be lower."], "on_the_method": {"known_error": "Twenty donors' levels were 0.13 eV from measured ones on average, but the eight deeper than 0.1 eV were 0.3 off and the worst 1.2."}}, "run_times": {"this_property": ["Our DFT code, r²SCAN single point (5 atoms, 147 k-points): 3 s on 4 vCPUs (AMD EPYC).", "Our DFT code, HSE06 single point with band energies, 2 runs (5 atoms, 147 k-points): 14 s (bands at 1 k-point) and 19 s (bands at 2 k-points) on 16 vCPUs (AMD EPYC).", "Our DFT code, r²SCAN single point with band energies (5 atoms, 243 k-points, bands at 4 k-points): 5 s on 4 vCPUs (AMD EPYC).", "Our DFT code, r²SCAN DFPT Γ-point phonons, permittivity and Born charges with their ground state (5 atoms, 243 k-points, further k-points of its own for the field's response): 24 s on 4 vCPUs (AMD EPYC).", "pydefect, finite-size charge corrections, 12 runs: 2 to 3 s each on 4 vCPUs (AMD EPYC), summing to 30 s.", "Its runs, timed or not, include those on the perfect crystal, and the semilocal search for the defect's structures."]}}